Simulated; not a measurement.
{"formula": "Y4AlSb", "space_group": "F-43m", "property": "relaxed structure and formation energy", "method": {"name": "r²SCAN", "program": "dft", "known_error": "On alloys and other crystals with few anions or none in our tests, it missed measured formation enthalpies by 0.05 eV per atom and volumes by 1.5% on average. Its competing phases and elements may have used any of our builds. Put on one zero, their energies agreed within 0.13 meV per atom in nine of ten, but about one magnetic run in fifty ended in another state."}, "notes": ["The values with spin–orbit coupling rest on a further run, with no atom moved and the spins started along c. All the others leave it out.", "The hull is built from a list of measured and predicted phases of these elements, in the same method. Most of those were relaxed by a learned potential and then loosely by DFT, which in a few left the potential's cell as it was.", "In our tests the cohesive energies of 22 transition metals missed by 0.4 eV per atom on average, and a compound carries its elements' errors in proportion.", "The states at the Fermi level are averaged over about 0.1 eV.", "A label such as Y1 counts that element's sites, in the structure's order.", "The formation energy is relative to hcp Y (ferromagnetic in r²SCAN, unlike the real metal; the moments lower that metal by about 40 meV per Y atom), fcc Al and rhombohedral Sb.", "Our list of phases has no other structure of this formula, so none was compared."], "caution": "Some of these results are doubtful; see the notes after them.", "values": {"formation_energy_eV_per_atom": -0.595, "energy_above_hull_meV_per_atom": 75, "cohesive_energy_eV_per_atom": 4.36, "band_gap_eV": 0.0, "states_at_fermi_level_per_eV_per_atom": 0.47, "unenhanced_sommerfeld_coefficient_mJ_per_K2_per_mol_of_atoms": 1.1, "density_g_per_cm3": 4.91, "volume_Å3_per_atom": 28.43, "magnetic_order": "ferromagnetic", "kind_of_order_is_decided_in_this_method": false, "net_moment_μB_per_formula_unit": 0.65, "formation_energy_with_spin_orbit_eV_per_atom": -0.595, "band_gap_with_spin_orbit_eV": 0.0, "states_at_fermi_level_with_spin_orbit_per_eV_per_atom": 0.47, "dimensions_of_bonding": 3, "is_polar": false, "nearest_neighbours_Å": {"Y–Sb": 3.03, "Y–Al": 3.13}, "neighbours": {"Y1": "3 Al at 3.13 Å, 3 Sb at 3.15 Å and 6 Y (3 at 3.55 and 3 at 3.60 Å) [icosahedron]", "Y2": "2 Al at 3.15 Å (165° apart), 2 Sb at 3.57 Å and 10 Y (2 at 3.60, 4 at 3.69 and 4 at 3.71 Å)", "Y3": "2 Sb at 3.03 Å (157° apart), 2 Al at 3.51 Å and 10 Y (2 at 3.55, 4 at 3.69 and 4 at 3.82 Å)", "Al": "9 Y (3 at 3.13, 3 at 3.15 and 3 at 3.51 Å)", "Sb": "9 Y (3 at 3.03, 3 at 3.15 and 3 at 3.57 Å)"}, "shortest_distances_of_other_pairs_Å": {"Al–Al": 3.63, "Sb–Sb": 3.94}, "lowest_mixture_of_other_formulas": [{"formula": "Y10Al3Sb3", "space_group": "P-62m", "share_of_atoms": 0.889, "formation_energy_eV_per_atom": -0.753, "structure_is_by_analogy": true}, {"formula": "Y", "share_of_atoms": 0.111}], "energy_above_that_mixture_meV_per_atom": 75}, "structure": {"cell": {"a": 13.976}, "sites": [["Y", "16e", 0.1232, 0.1232, 0.1232], ["Y", "24f", 0.3125, 0, 0], ["Y", "24g", 0.5568, 0.25, 0.25], ["Al", "16e", 0.3418, 0.3418, 0.3418], ["Sb", "16e", 0.9002, 0.9002, 0.9002]], "relaxed_in": "r²SCAN", "before_relaxation": {"source": "a calculated one from the Alexandria database", "space_group": "F-43m", "cell": {"a": 13.962}, "sites": [["Y", "16e", 0.1243, 0.1243, 0.1243], ["Y", "24f", 0.3127, 0, 0], ["Y", "24g", 0.5568, 0.25, 0.25], ["Al", "16e", 0.3423, 0.3423, 0.3423], ["Sb", "16e", 0.9012, 0.9012, 0.9012]]}}, "notes_on_the_results": {"notes": ["DFT reaches this structure both by itself and after a learned potential has taken the relaxation's first steps. No distortion of lower symmetry was looked for, except any that an order of spins or orbitals brings, so the crystal may be unstable against one.", "The magnetic order is undecided, since the lowest states are too close to rank with confidence. DFT often gives a metal weak moments that the real one lacks, so this one's may not be real."]}, "run_times": {"relaxation_and_ground_state": ["The learned potential PET-MAD, first guess at the structure, which DFT may not use (24 atoms): 10 s on 4 vCPUs (AMD EPYC).", "r²SCAN single point, 4 runs (24 atoms): from 27 s (4×4×4 k-mesh, light settings) to 48 s (5×5×5 k-mesh) on 4 vCPUs (Intel Xeon), summing to 2.5 min.", "r²SCAN single point, 13 runs (spin-polarised): from 12 s (24 atoms, 4×4×4 k-mesh, light settings) to 2.4 min (48 atoms, 32 k-points, light settings) on 16 vCPUs (Intel Xeon), summing to 14 min.", "r²SCAN relaxation, 3 runs (24 atoms): from 24 s (4×4×4 k-mesh, 4 steps) to 62 s (4×4×4 k-mesh, spin-polarised, 6 steps) on 16 vCPUs (Intel Xeon), summing to 1.9 min.", "r²SCAN single point with band energies (24 atoms, 128 k-points, bands at 32 k-points, spin-polarised): 50 s on 16 vCPUs (Intel Xeon).", "r²SCAN single point with density of states (24 atoms, 3×3×3 k-mesh, 6×6×6 k-mesh for the density of states, spin-polarised): 39 s on 16 vCPUs (Intel Xeon).", "r²SCAN+SOC single point with density of states (24 atoms, 3×3×3 k-mesh, 6×6×6 k-mesh for the density of states): 3.1 min on 16 vCPUs (Intel Xeon).", "Together these used 5.7 vCPU-hours."]}}